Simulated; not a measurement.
{"formula": "CaMg2Au2Ga2", "space_group": "R-3m", "property": "Bader charges", "method": {"name": "r²SCAN, with Bader's analysis of the density", "program": "our DFT code", "known_error": "In our tests on over 100 crystals, our DFT code's and VASP's mean charges of an element differed by 0.01 e in the median, and by about 0.3 e at most, in perchlorates, where our DFT code's match a calculation with all the electrons."}, "notes": ["A Bader charge is not an oxidation state: in a salt it's usually smaller, and in an alloy it also counts how the atoms share the space.", "Our own script averages the atoms' charges, and gives any maximum of the density on a bond between two like atoms of a non-metal or metalloid to those atoms.", "Electrons between the atoms, as in an electride, count as an atom's unless the density has a maximum there.", "The values leave out spin–orbit coupling."], "values": {"mean_charges_e": {"Ca": 1.43, "Mg": 1.55, "Au": -2.12, "Ga": -0.14}, "mean_basin_volumes_Å3": {"Ca": 14.6, "Mg": 6.8, "Au": 35.8, "Ga": 22.1}}, "structure": {"cell": {"a": 4.457, "c": 25.087}, "sites": [["Ca", "3a", 0, 0, 0], ["Mg", "6c", 0, 0, 0.1334], ["Au", "6c", 0, 0, 0.2457], ["Ga", "6c", 0, 0, 0.4108]], "relaxed_in": "r²SCAN", "starting_structure": "a calculated one from the Alexandria database"}, "ground_state": {"method": "r²SCAN", "program": "our DFT code", "energy_above_hull_meV_per_atom": 33, "magnetic_order": "none"}, "run_times": {"this_property": ["Our DFT code, r²SCAN single point with Bader charges (7 atoms, 722 k-points): 23 s on 4 vCPUs (AMD EPYC)."]}}